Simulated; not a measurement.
{"formula": "Sr2PdSi", "space_group": "Amm2", "property": "relaxed structure and formation energy", "method": {"name": "r²SCAN", "program": "dft", "known_error": "On alloys and other crystals with few anions or none in our tests, it missed measured formation enthalpies by 0.05 eV per atom and volumes by 1.5% on average. Its competing phases and elements may have used any of our builds. Put on one zero, their energies agreed within 0.13 meV per atom in nine of ten, but about one magnetic run in fifty ended in another state."}, "notes": ["A learned potential took the relaxation's first steps, and DFT finished it. No distortion of lower symmetry was looked for, except any that an order of spins or orbitals brings, so the crystal may be unstable against one.", "The hull is built from a list of measured and predicted phases of these elements, in the same method. Most of those were relaxed by a learned potential and then loosely by DFT, which in a few left the potential's cell as it was.", "In our tests the cohesive energies of 22 transition metals missed by 0.4 eV per atom on average, and a compound carries its elements' errors in proportion.", "The states at the Fermi level are averaged over about 0.1 eV.", "A label such as Sr1 counts that element's sites, in the structure's order.", "The formation energy is relative to fcc Sr (ferromagnetic in r²SCAN, unlike the real metal; the moments lower that metal by about 8 meV per Sr atom), fcc Pd (ferromagnetic in r²SCAN, unlike the real metal; the moments lower that metal by about 10 meV per Pd atom) and diamond Si."], "caution": "Some of these results are doubtful; see the notes after them.", "values": {"formation_energy_eV_per_atom": -0.603, "energy_above_hull_meV_per_atom": 37, "cohesive_energy_eV_per_atom": 3.69, "band_gap_eV": 0.0, "states_at_fermi_level_per_eV_per_atom": 0.53, "unenhanced_sommerfeld_coefficient_mJ_per_K2_per_mol_of_atoms": 1.24, "density_g_per_cm3": 4.5, "volume_Å3_per_atom": 28.58, "magnetic_order": "none", "dimensions_of_bonding": 3, "is_polar": true, "nearest_neighbours_Å": {"Pd–Si": 2.42, "Sr–Si": 3.13, "Sr–Pd": 3.14}, "neighbours": {"Sr1": "3 Pd (2 at 3.14 and 1 at 3.25 Å), 4 Si at 3.48 Å and 6 Sr (2 at 3.80 and 4 at 3.96 Å)", "Sr2": "3 Si (2 at 3.13 and 1 at 3.27 Å), 4 Pd at 3.47 Å and 6 Sr (2 at 3.80 and 4 at 3.96 Å)", "Pd": "2 Si at 2.42 Å (136° apart) and 7 Sr (2 at 3.14, 1 at 3.25 and 4 at 3.47 Å)", "Si": "2 Pd at 2.42 Å (136° apart) and 7 Sr (2 at 3.13, 1 at 3.27 and 4 at 3.48 Å)"}, "lowest_mixture_of_other_formulas": [{"formula": "Sr2Pd2Si", "space_group": "Fdd2", "share_of_atoms": 0.625, "formation_energy_eV_per_atom": -0.747, "structure_is_by_analogy": true}, {"formula": "Sr2Si", "space_group": "Pnma", "share_of_atoms": 0.375, "formation_energy_eV_per_atom": -0.463, "structure_is_from": "the Materials Project"}], "energy_above_that_mixture_meV_per_atom": 37}, "structure": {"cell": {"a": 4.492, "b": 4.85, "c": 10.496}, "sites": [["Sr", "2a", 0, 0, 0], ["Sr", "2b", 0.5, 0, 0.292], ["Pd", "2a", 0, 0, 0.6899], ["Si", "2b", 0.5, 0, 0.6033]], "relaxed_in": "r²SCAN", "before_relaxation": {"source": "a calculated one from the Alexandria database", "space_group": "Amm2", "cell": {"a": 4.437, "b": 4.855, "c": 10.718}, "sites": [["Sr", "2a", 0, 0, 0], ["Sr", "2b", 0.5, 0, 0.2898], ["Pd", "2a", 0, 0, 0.693], ["Si", "2b", 0.5, 0, 0.5989]]}}, "notes_on_the_results": {"notes": ["Another structure of this formula, one from Alexandria in space group R3m, lies 8 meV per atom below the crystal. That structure has a formation energy of −0.612 eV per atom and 33.3 Å³ per atom, and is listed with 4 atoms in its primitive cell. On its own mesh of k-points, that structure's gap is zero in r²SCAN.", "No moments survive from a start with parallel spins."]}, "run_times": {"relaxation_and_ground_state": ["The learned potential PET-MAD, first guess at the structure, which DFT may not use (4 atoms): 13 s on 4 vCPUs (AMD EPYC).", "r²SCAN single point, 3 runs (4 atoms): from 4 s (288 k-points, light settings) to 11 s (96 k-points, spin-polarised) on 4 vCPUs (AMD EPYC), summing to 22 s.", "r²SCAN relaxation (4 atoms, 320 k-points, 4 steps): 15 s on 4 vCPUs (AMD EPYC).", "r²SCAN relaxation (4 atoms, 2,000 k-points, 6 steps): 28 s on 16 vCPUs (AMD EPYC).", "r²SCAN single point with band energies (4 atoms, 420 k-points, bands at 304 k-points): 10 s on 4 vCPUs (AMD EPYC).", "Together these used 11 vCPU-minutes."]}}